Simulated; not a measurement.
{"formula": "AuSn4", "space_group": "I4_1/a", "property": "Mössbauer parameters", "of": {"nucleus": "197Au"}, "method": {"name": "r²SCAN", "program": "dft", "known_error": "Those of linear gold(I) were 11 to 38% too small, and those of square-planar gold(III) up to 1.9 mm/s off, most of all where the measured one is near zero."}, "notes": ["Spin–orbit coupling is left out, which can move the gradients at and beside Au and Sn. In our tests it moved some heavy elements' by next to nothing, and Bi's in Bi₂Se₃ by over half.", "The line was fitted to shifts from −1.47 to +2.45 mm/s, so one outside that range may be further off.", "The remaining notes are on the crystal's structure and ground state.", "r²SCAN puts grey tin, the reference for Sn, about 0.1 eV per atom too far below white tin, the metal (against the real difference in Mehl et al., arXiv:2010.07168). So a metal's formation energy can be about 0.1 eV too high for each Sn atom, as our fit to measured intermetallics also finds, with a wide scatter. That changes its energy above the hull only where elemental Sn is a competing phase."], "caution": "Some of these results are doubtful; see the notes after them.", "structure": {"origin_choice": 2, "cell": {"a": 6.309, "c": 13.118}, "sites": [["Au", "4a", 0, 0.25, 0.125], ["Sn", "16f", 0.186, 0.0258, 0.7171]], "relaxed_in": "r²SCAN", "starting_structure": "a calculated one from the Alexandria database"}, "values": {"sites": {"Au": {"isomer_shift_mm_per_s": null, "quadrupole_splitting_mm_per_s": 0.09}}}, "ground_state": {"method": "r²SCAN", "program": "dft", "energy_above_hull_meV_per_atom": 135, "magnetic_order": "none"}, "notes_on_the_results": {"notes": ["The parameters are for atoms at rest. Velocities are for the γ ray of 77.3 keV. The splitting has the sign of eQVzz, for the ground level's tabulated quadrupole moment Q of +547 mb (Stone, IAEA, INDC(NDS)-0833, 2021).", "At Au the isomer shift comes out as +2.75 mm/s.", "At Au, a coarser mesh of k-points changes the quadrupole splitting by 0.03 mm/s.", "So its gradient, in 10²¹ V/m², isn't given as a value: Vzz = +0.86 along c and η = 0.", "By Löwdin's projections in the DFT code, Au's d orbitals hold 9.60 electrons, and dxy + dx²−y² − (dxz + dyz)/2 − dz² is 0.00, with z along the axis of Vzz. These counts move charge from anions to cations, so they compare only between sites with like neighbours, and to about 0.03 electron. A positive imbalance makes Vzz more positive, but uneven p orbitals, which aren't counted, often outweigh it.", "The isomer shift is against a source in Pt, from the density at the nucleus by a straight line that is fitted to the measured shifts of 12 sites. It misses those by nearly a fifth of their range, so the shift isn't given as a value.", "The remaining notes are on the crystal's structure and ground state.", "Another structure of this formula, one from the Materials Project in space group Ccce, lies 48 meV per atom below the crystal."]}, "run_times": {"this_property": ["r²SCAN single point with electric field gradients (10 atoms, 1,600 k-points): 3.0 min on 4 vCPUs (Intel Xeon).", "r²SCAN single point with electric field gradients on a coarser k-mesh as a check (10 atoms, 800 k-points): 1.7 min on 4 vCPUs (Intel Xeon).", "r²SCAN single point (10 atoms, 432 k-points): 7 s on 16 vCPUs (AMD EPYC).", "Together these used 21 vCPU-minutes."]}}